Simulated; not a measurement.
{"formula": "NaGdS2", "space_group": "R-3m", "property": "magnetic ordering temperature, exchange couplings and magnons", "method": {"name": "r²SCAN fit to collinear orders' energies, with a classical Monte Carlo", "program": "The DFT code and UppASD 6.0.2", "known_error": "Our tests had too few crystals with such spins to give its error."}, "notes": ["These values belong to the calculated collinear order, which may well not be the real one, and another order would have others.", "The couplings are from the energies of collinear orders, with the relaxed crystal held. 16 runs were made, in cells of up to 16 atoms. The k-meshes have 24 to 64 points.", "The model leaves out anisotropy, which can hold a collinear order against a small gain.", "The Curie–Weiss temperature is much rougher than an ordering temperature, and can have the wrong sign where couplings compete.", "A coupling's neighbours are the number of such pairs that an atom of its first site has, on average.", "With the same couplings, quantum spins S would have mean-field and Curie–Weiss temperatures (S + 1)/S times as large as these classical ones.", "The model leaves out the spins' dipolar energy, which matters where they order at a few kelvin.", "The remaining notes are on the crystal's structure and ground state.", "The gap in r²SCAN is typically 20 to 30% too narrow, by our tests.", "r²SCAN can choose the wrong magnetic order, or give one to a crystal that really has none."], "caution": "Some of these results are doubtful; see the notes after them.", "structure": {"cell": {"a": 4.023, "c": 19.85}, "sites": [["Na", "3a", 0, 0, 0], ["Gd", "3b", 0, 0, 0.5], ["S", "6c", 0, 0, 0.2434]], "relaxed_in": "r²SCAN", "starting_structure": "a measured one from the Crystallography Open Database"}, "values": {"neel_temperature_K": null, "mean_field_temperature_K": null, "curie_weiss_temperature_K": -11, "model_keeps_the_order": false, "magnon_bandwidth_meV": null, "mean_spins_with_what_they_induce_μB": {"Gd": 7.0}, "chief_couplings": [{"pair": "Gd–Gd", "distance_Å": 4.02, "neighbours": 6, "spins": "67% opposed", "J_meV": -0.45}, {"pair": "Gd–Gd", "distance_Å": 6.97, "neighbours": 6, "spins": "67% opposed", "J_meV": -0.03}]}, "measured": ["Measurements find no magnetic order, down to 60 mK, by ac susceptibility, on a single crystal (with signs of short-range order below 180 mK; Grumbach et al., arXiv:2512.10714, 2025).", "The measured Weiss temperature is −1.9 K, from the magnetic susceptibility, on a powder (Grumbach et al., arXiv:2512.10714, 2025).", "A measured Weiss temperature is the intercept of a fit, and depends on the range that is fitted and on the crystal field as well as on the exchange.", "Measured: Curie-Weiss temperature -1.9 K (from the magnetic susceptibility, on a powder)."], "ground_state": {"method": "r²SCAN", "program": "dft", "energy_above_hull_meV_per_atom": 0, "magnetic_order": "antiferromagnetic"}, "notes_on_the_results": {"notes": ["They are fitted to E = −Σ J e·e over pairs of unit vectors, so a positive J favours parallel spins. There are 5 couplings, out to 8.1 Å, which take in those of longer bonds. Of the couplings, 3 are too small to tell from none, and taken as none. The fit misses the energies by 0.04 meV per spin, where those energies span 2.0 meV per spin. So large a misfit could hide weak couplings that matter, so the results are rough.", "All of one atom's couplings add up to: Gd +0.96 meV. In such a sum each counts as positive where it favours this order. In the model, parallel spins lie 1.9 meV per spin above this order, with the structure held.", "Cooled in UppASD, the model ends in a spiral or canted state, 0.11 meV per spin below this order. That gain is 18.8% of the cooled state's energy. In that state the Gd–Gd pairs at 4.02 Å that are parallel in this order have a mean cosine of −0.50, and the Gd–Gd pairs at 4.02 Å that are opposed in this order have a mean cosine of −0.50.", "In a classical Monte Carlo (UppASD) the cooled state orders at 1.1 K, against 4.6 K in mean field. Since that state isn't the collinear order that was calculated, neither of its temperatures is given as a value. In one direction its order has next to no stiffness, since its layers or chains are hardly coupled or since couplings cancel, and a lone layer or chain of such spins never quite orders. So the Monte Carlo's figure is only an estimate: the temperature at which the order spreads across the finite sample that was simulated, or across one of its layers. Whether and where the real crystal orders would depend on its anisotropy and on quantum fluctuations, which are left out.", "The remaining notes are on the crystal's structure and ground state.", "Learned potentials relaxed some other structures of this formula and put them higher, and DFT didn't calculate them, so one may still be lower."]}, "run_times": {"this_property": ["r²SCAN single point, 16 runs (spin-polarised): from 5 s (8 atoms, 64 k-points) to 13 s (16 atoms, 36 k-points) on 4 vCPUs (AMD EPYC), summing to 2.6 min.", "UppASD, classical Heisenberg Monte Carlo temperature scan with the model's ground state (2 spins and 12 couplings per cell, supercells of some thousands of spins): 45 s on 16 vCPUs (Intel Xeon).", "Together these used 22 vCPU-minutes."]}}